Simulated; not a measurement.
{"property": "adsorption energy", "adsorbate": "Hhfac", "adsorbate_name": "hexafluoroacetylacetone (enol)", "adsorbate_formula": "C5H2F6O2", "surface": "bare Ta(110)", "series": ["Adsorption of Hhfac on the close-packed faces of bare metals, changing the metal"], "definition": "The energy of the slab with one adsorbate, less those of the relaxed clean slab and the free adsorbate, so that a negative one means binding. It has no zero-point, thermal or spin–orbit term.", "method": "Plane-wave PAW DFT, with a dipole correction and Gaussian smearing of 0.2 eV, extrapolated to none. r²SCAN+rVV10 relaxed the slabs at a cutoff of 570 eV with a shifted 3×3 mesh. rev-vdW-DF2 and vdW-DF2 each relaxed the lowest structure and its references again, with no search of its own (so a looser form may be lower in it) and with the slab scaled to its own lattice, at 510 eV (570 for vdW-DF2). The free adsorbate is in a box, at Γ with 0.01 eV of smearing, relaxed from a conformer that the learned potential OrbMol chose. The DFT code's cutoffs are the middle of a smooth edge, and its single points have its search for lower electronic states. The slab's runs have no spin.", "slab": "The slab was cut from the bulk crystal, with 4 atomic layers. The lowest 2 are held at the bulk's places. Its cell has 64 Ta, and one adsorbate on one side, which is 0.81 per nm².", "search": "The learned potential PET-MAD with D3 and another learned potential proposed poses from 240 starts and 48 further moves. DFT took a few steps in 10 trials, and went on to relax 2. The search was for the whole molecule, and didn't look for its reactions, whose products may lie much lower. Starts were put in contact, so a barrier may lie between the gas and a structure here.", "known_errors": "Against 16 measured energies of NH₃ and small organic molecules on Cu, Ag, Au and Pt, r²SCAN+rVV10 failed our check. It missed them by 0.22 eV on average (31% of their mean), always binding too strongly, and changes between like cases by 0.22 eV (42%). The other methods' errors in the energies were 11% in rev-vdW-DF2, 34% in vdW-DF2 and 55% in RPBE (4 cases). None of those adsorbates had F. Against the RPA on its own structures, on Cu, Ru, Mo and TiN, r²SCAN+rVV10 bound molecules more strongly by 0.42 eV on average (44%, in 38 cases), and atoms and radicals by 0.45 eV (12%, in 17). rev-vdW-DF2 did so by 21% and 13%. In 70 random cases, two searches that were at least as thorough as this one differed by over 0.05 eV in five (by up to 1.2 eV, or about 50%), and in a sixth only one of them found a minimum with the molecule whole. So a lower structure is missed in a few per cent or more. In 25 cases, 1.3 to 2 times the area moved the energy by 0.02 eV on average (1%), and 0.19 at most. On ten metallic faces two more held layers moved CO's and O's energies by 0.06 eV on average (2%), and by 0.13 at most.", "adsorption_energy_eV": {"r²SCAN+rVV10": -4.71, "rev-vdW-DF2": -3.89, "vdW-DF2": -2.86}, "agreement": "The 3 functionals agree on the sign. They span 1.85 eV, or 39% of r²SCAN+rVV10's value.", "log10_of_the_desorption_rate_per_s": {"about": "Only an estimate, which takes the binding energy for the barrier. Its prefactor of 1e16 per second is assumed, and could be off by two or three powers of ten. Each 0.1 eV of error in the energy is about another, and r²SCAN+rVV10 mostly binds too strongly, so the true rate is probably higher, and may lie outside the range. A reaction may come first.", "150 °C": {"r²SCAN+rVV10": -40, "range_over_the_functionals": [-40, -18]}, "300 °C": {"r²SCAN+rVV10": -25, "range_over_the_functionals": [-25, -9]}}, "in_r²SCAN+rVV10": {"geometry": {"about": "A bond here is a distance within 0.4 Å of the sum of two covalent radii, or 0.3 Å with H.", "binding": "2 of its O are each bonded to 2 Ta of the surface; 2 of its C are each bonded to 1 Ta of the surface; 1 of its C is bonded to 2 Ta of the surface.", "bonds_to_the_surface": {"adsorbate O (which had bonds to 1 C) to surface Ta": {"ang": [2.1, 2.13], "bond_index_ICOBI": [0.47, 0.41]}, "adsorbate C (which had bonds to 2 C and 1 O) to surface Ta": {"ang": [2.2, 2.37], "bond_index_ICOBI": [0.56, 0.36]}, "adsorbate C (which had bonds to 2 C and 1 H) to surface Ta": {"ang": [2.37, 2.41], "bond_index_ICOBI": [0.36, 0.31]}, "adsorbate O (which had bonds to 1 C and 1 H) to surface Ta": {"ang": [2.3, 2.44], "bond_index_ICOBI": [0.24, 0.18]}}, "height_of_its_lowest_O_over_the_outermost_Ta_ang": 1.58, "its_most_changed_bonds_free_and_adsorbed_ang": {"C–O": [[1.233, 1.421], [1.307, 1.471]], "C–C": [[1.363, 1.512], [1.428, 1.511], [1.541, 1.512], [1.518, 1.5]], "O–H": [[1.011, 0.976]]}, "largest_move_in_the_slab_but_for_H_ang": {"Ta": 0.22}, "shortest_distance_to_its_periodic_images_ang": 5.24}, "parts_of_the_energy_eV": {"straining_the_slab": 0.45, "straining_the_adsorbate": 4.78, "between_its_periodic_images_without_the_slab": -0.01, "joining_the_two_in_those_shapes": -9.93}, "rVV10's_term_within_the_whole_eV": -0.8, "bader_charges_e": {"net_on_the_adsorbate's_atoms": -2.21, "at_its_closest_bonds_before_and_after": {"adsorbate O (which had bonds to 1 C)": [-1.15, -1.19], "adsorbate C (which had bonds to 2 C and 1 O)": [0.7, 0.12], "adsorbate C (which had bonds to 2 C and 1 H)": [0.01, -0.43], "adsorbate O (which had bonds to 1 C and 1 H)": [-1.16, -1.2]}}, "dipole_of_the_free_adsorbate_debye": 0.79, "work_function_clean_and_covered_eV": [4.98, 4.81], "d_band_centre_of_the_clean_site_from_the_fermi_level_eV": {"Ta": 1.24}, "other_relaxed_structures": [{"binding": "2 of its C are each bonded to 1 Ta of the surface; 2 of its O are each bonded to 2 Ta of the surface; 1 of its C is bonded to 2 Ta of the surface; 1 of its F is bonded to 1 Ta of the surface.", "closest_bonds": ["adsorbate C (which had bonds to 2 C and 1 O) to surface Ta, 2.18 Å", "adsorbate O (which had bonds to 1 C) to surface Ta, 2.12 Å"], "energy_from_the_same_zero_eV": -4.54}], "structure": {"about": "In Å, from the slab's nearest atom, with z along the outward normal.", "cell_ang": [[11.41, 0.0, 0.0], [-3.803, 10.757, 0.0], [0.0, 0.0, 28.0]], "adsorbate": ["O -0.36 1.45 1.46", "C -1.54 0.72 1.79", "C -2.84 1.49 1.77", "C -3.00 2.99 1.89", "O -1.77 3.78 1.72", "C -3.68 3.52 3.12", "F -4.75 2.80 3.46", "F -4.07 4.80 2.96", "F -2.83 3.52 4.19", "C -1.28 0.00 3.09", "F -2.28 -0.84 3.40", "F -0.14 -0.71 3.04", "F -1.16 0.87 4.12", "H -3.55 1.00 2.44", "H -1.19 3.75 2.50"], "nearest_atoms_of_the_slab": ["Ta 0.00 0.00 0.00", "Ta -0.72 2.85 -0.11", "Ta -3.89 2.61 -0.09", "Ta -2.84 -0.03 -0.04", "Ta -1.81 5.44 -0.06", "Ta 2.06 2.68 -0.16", "Ta -4.74 5.40 -0.11", "Ta -5.70 0.01 -0.14", "Ta 1.03 5.38 -0.17", "Ta 1.07 -2.72 -0.12"]}}, "as_the_other_functionals_relaxed_it": {"rev-vdW-DF2": {"lattice_longer_by_percent": 0.2, "bond_from_its_O_to_Ta_ang": 2.11}, "vdW-DF2": {"lattice_longer_by_percent": 2.7, "bond_from_its_O_to_Ta_ang": 2.15}}, "orbital_levels_from_the_vacuum_eV": {"about": "An empty level within 1.2 eV of the vacuum is left out.", "r²SCAN+rVV10": {"free_adsorbate": {"highest_filled": -7.6, "lowest_empty": -3.84}}}, "runs_below": "They are those on the slab with its adsorbate, and any that ran out of memory. The references' had like inputs, and are left out with their warnings. The first steps were stopped after six on purpose, which the DFT code can call a failure.", "run_times": ["relaxations with a learned potential, and not DFT (79 atoms): 26 s on one shared H100.", "search for poses with the learned potential PET-MAD-S 1.6.0 and D3 (79 atoms): 604 s on 16 vCPUs (Intel Xeon).", "run in the DFT code that needed more memory, 10 runs: 179 to 841 s each on 8 vCPUs (AMD EPYC, Intel Xeon).", "r²SCAN+rVV10 first steps from several poses in the DFT code, 3 runs (79 atoms): 1,706 to 3,707 s each on 16 vCPUs (Intel Xeon).", "r²SCAN+rVV10 relaxation, 2 runs (79 atoms): 310 to 814 s each on 16 vCPUs (AMD EPYC, Intel Xeon).", "r²SCAN+rVV10 single point, 2 runs (79 atoms): 850 to 2,715 s each on 16 vCPUs (Intel Xeon).", "rev-vdW-DF2 relaxation (79 atoms): 671 s on 16 vCPUs (Intel Xeon).", "rev-vdW-DF2 single point (79 atoms): 359 s on 16 vCPUs (Intel Xeon).", "vdW-DF2 relaxation (79 atoms): 617 s on 16 vCPUs (Intel Xeon).", "vdW-DF2 single point (79 atoms): 176 s on 16 vCPUs (Intel Xeon)."]}